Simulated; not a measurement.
{"formula": "Sc3GaS2", "space_group": "Immm", "property": "band gap", "method": {"name": "HSE06, without phonons or spin–orbit coupling", "program": "dft", "known_error": "In our tests HSE06 closed several narrow gaps, of up to 0.3 eV, and an optical one of 0.75 eV. A zero can also be false where the real crystal has a lower symmetry."}, "notes": ["The calculation keeps the crystal's symmetry, so it could miss a gap that needs orbitals or charges to order, or atoms to pair."], "structure": {"cell": {"a": 3.632, "b": 5.341, "c": 11.6}, "sites": [["Sc", "2a", 0, 0, 0], ["Sc", "4i", 0, 0, 0.3267], ["Ga", "2d", 0.5, 0, 0.5], ["S", "4j", 0.5, 0, 0.1666]], "relaxed_in": "r²SCAN", "starting_structure": "a calculated one from the Alexandria database"}, "values": {"band_gap_eV": 0.0}, "ground_state": {"method": "r²SCAN", "program": "dft", "energy_above_hull_meV_per_atom": 38, "band_gap_eV": 0.0, "magnetic_order": "none"}, "run_times": {"this_property": ["HSE06 single point with band energies (6 atoms, 135 k-points, bands at 8 k-points): 12 s on 16 vCPUs (AMD EPYC)."]}}